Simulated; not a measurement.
{"formula": "YbYAl6(BO3)8", "space_group": "R32", "property": "orbital make-up of the electronic states", "method": {"name": "r²SCAN, with Löwdin's projections of the states", "program": "our DFT code", "known_error": "In our tests on 61 crystals, our DFT code and VASP agreed within 0.05 eV on a centre and 1 point on a share nine times in ten, but another choice of orbitals often changes a share by 10 to 60% of itself, and typically moves a centre by 0.1 eV, or by 0.3 for an early metal's d and 0.7 for a metal's p."}, "notes": ["Our DFT code projects the states on free atoms' orbitals, made orthogonal by Löwdin's method, and our own script averages over energy, so counts and shares are approximate.", "A shell's centre is the mean energy of the middle 80% of its filled states, over all its element's atoms, and its marks are the means around their 10% and 90% points. Its count includes its share of the bonds, so a formally empty shell has one too.", "What a shell has below the lowest energy that is counted, as in the 2s bands of N, O and F, is left out, so its count can be short.", "Energies are from the valence-band top, and states are counted down to −12 eV. A shell may have gaps between its marks, so its centre is a mean and needn't be a level. Weight in a distant band can pull a mark far out, and the centre too.", "The shares of the highest filled and the lowest empty state are means over any states that are degenerate with them. Those within 0.3 eV can differ, since a flatter band nearby can outweigh that state.", "The rest of the states lies in shells that aren't named, such as most elements' outer s, or in no orbital, as between the atoms. Most metals' empty p shells aren't projected on, so their neighbours' counts and shares take in part of that weight.", "The d shells of Yb and Y are wide enough to take in part of the neighbours' states, so their weight in the filled states can be too high.", "These states are calculated without spin–orbit coupling, which would split Yb 4f.", "The remaining notes are on the crystal's structure and ground state.", "r²SCAN binds trivalent Yb too weakly, by about 0.6 eV for each Yb atom beyond its usual error, and divalent YbCl₂ by 0.4, in our tests against measurement. It also puts Yb's filled 4f levels too high, which narrows the gap of a compound of divalent Yb or closes it.", "Beside the open 4f shell of trivalent Ce, Eu or Yb, the gap in r²SCAN usually opens at the 4f levels, and was 4 to 8 times too narrow in our tests on five oxides.", "r²SCAN can choose the wrong magnetic order, or give one to a crystal that really has none."], "caution": "The crystal's structure or ground state is in some doubt; see the notes after the results.", "structure": {"cell": {"a": 9.277, "c": 14.421}, "sites": [["Yb", "3a", 0, 0, 0], ["Y", "3b", 0, 0, 0.5], ["Al", "9d", 0.5556, 0, 0], ["Al", "9e", 0.5559, 0, 0.5], ["B", "6c", 0, 0, 0.2499], ["B", "18f", 0.0009, 0.4437, 0.7497], ["O", "18f", 0.0006, 0.5919, 0.2498], ["O", "18f", -0.0005, 0.851, 0.2501], ["O", "18f", 0.033, 0.218, 0.4061], ["O", "18f", 0.0331, 0.2152, 0.9066]], "relaxed_in": "r²SCAN", "starting_structure": "a calculated one from the Alexandria database"}, "values": {"filled_shells": {"Yb 5d": {"electrons_per_atom": 1.0, "centre_eV": -3.3, "lower_mark_eV": -6.3, "upper_mark_eV": -1.1}, "Yb 4f": {"electrons_per_atom": 13.0, "centre_eV": -1.76, "lower_mark_eV": -2.7, "upper_mark_eV": -0.7}, "Y 4d": {"electrons_per_atom": 1.1, "centre_eV": -3.08, "lower_mark_eV": -6.1, "upper_mark_eV": -1.1}, "Al 3p": {"electrons_per_atom": 0.7, "centre_eV": -4.48, "lower_mark_eV": -7.0, "upper_mark_eV": -1.8}, "B 2p": {"electrons_per_atom": 1.0, "centre_eV": -4.74, "lower_mark_eV": -6.5, "upper_mark_eV": -2.4}, "O 2p": {"electrons_per_atom": 5.0, "centre_eV": -2.98, "lower_mark_eV": -6.5, "upper_mark_eV": -0.6}}, "shares_within_0.3_eV_of_the_valence_band_top_percent": {"O 2p": 95, "B 2p": 1, "Yb 4f": 1, "the rest": 1}, "shares_within_0.3_eV_of_the_conduction_band_bottom_percent": {"Yb 4f": 92, "O 2p": 6, "the rest": 1}, "shares_of_the_highest_filled_state_percent": {"O 2p": 94, "Yb 4f": 3, "B 2p": 1, "the rest": 1}, "shares_of_the_lowest_empty_state_percent": {"Yb 4f": 93, "O 2p": 6, "the rest": 1}, "other_spins_edge_below_the_valence_band_top_eV": 0.0, "other_spins_edge_above_the_conduction_band_bottom_eV": 5.69, "top_and_bottom_have_opposite_spins": false}, "ground_state": {"method": "r²SCAN", "program": "our DFT code", "energy_above_hull_meV_per_atom": 0, "magnetic_order": "ferromagnetic", "kind_of_order_is_decided_in_this_method": false}, "notes_on_the_results": {"notes": ["The remaining notes are on the crystal's structure and ground state.", "The magnetic order is undecided, since the lowest states are too close to rank with confidence. The spins lie 7.2 Å or more apart and hardly couple, so they would be paramagnetic at all but the lowest temperatures.", "A distortion to a lower symmetry shifts atoms by up to 0.03 Å, which is averaged out in the structure that is given."]}, "run_times": {"this_property": ["Our DFT code, r²SCAN single point with density of states (40 atoms, 4×4×4 k-mesh, 8×8×8 k-mesh for the density of states, spin-polarised): 8.6 min on 16 vCPUs (Intel Xeon)."]}}